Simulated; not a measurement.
{"property": "XPS core-level shifts at a defect", "host": "monoclinic HfO₂", "formula": "HfO2", "space_group": "P2_1/c", "defect": "N on a site of O next to Sr on a site of Hf", "symbol": "N_O–Sr_Hf(+3)", "charge": 3, "series": ["Core-level shifts of Sr in monoclinic HfO₂", "Core-level shifts of the host's atoms around a guest on a site of O next to Sr on a site of Hf in monoclinic HfO₂"], "method": "Every value is calculated by DFT, and not measured, in the plane-wave PAW program VASP 6.6.1. The cell has 144 sites, on a lattice from r²SCAN in our DFT code, with one mean-value k-point, a cutoff of 410 eV and the PAW files Hf_sv_GW, N, O and Sr_sv. The start is the lowest state of this charge in an earlier search of many sites, shapes and spins, in r²SCAN and HSE06. Its relaxation is in the meta-GGA r²SCAN, as a closed shell. That state's bonds, charges and core levels are used to choose at most three atoms, within 5.5 Å of the defect. On that structure, r²SCAN, the screened hybrid HSE06 and the GGA PBEsol give each one's binding energy as the difference of two total energies (ΔSCF), without and with a whole core hole. Its electron leaves the cell, the valence electrons relax, and the atoms and the other core electrons are held. The hole has no spin, and there is no spin–orbit coupling. Such an energy holds a constant of the PAW file, so only its shift is given, from a reference in the same supercell. Our own code aligns each cell with the perfect one by its far atoms' core levels, and takes out the potential of a charged defect's images, as Kumagai and Oba's point charges (Phys. Rev. B 89, 195205) in the crystal's calculated static permittivity. Bader charges are from critic2, with the smooth valence density summed in the whole density's basins, so they can differ from all-electron ones. The warm-ups start from neutral atoms' density, which in a charged cell draws a harmless warning from VASP's mixer (BRMIX).", "definitions": "A positive shift is to a higher binding energy. It's that between two peaks of one sample, with one Fermi level, in the limit of few defects. A defect that moves the Fermi level also moves all the peaks together, which isn't counted. A charged defect's own potential is counted, with no screening by free carriers or by a nearby defect of the other sign. The initial-state part is from the Kohn–Sham core level in the ground state, and the screening part is the rest, which is negative where the electrons screen the hole better than at the reference. The final state is the one that an SCF with a closed shell reached, and there are no satellites, widths or intensities. Few atoms lie beside a dilute defect, so a shift doesn't show that its peak could be seen. A small v is a vacancy.", "lab_check": "This method missed its lab check, whose mark was a mean miss of 25%. On 36 shifts of a host's atom with one or two known bonds changed, r²SCAN's mean miss was 0.63 eV, or 56% of the measured shifts' mean size (59% in HSE06 and 52% in PBEsol). Of the 34 that were measured at 0.3 eV or more, it gave 33 the right sign and 1 almost no shift, but it gave the smaller shift of Si–H in silicon the wrong sign. All are lines of O, C, Si, Ge or As, so no metal's line was checked, and none was measured at a lone defect in a bulk crystal. They are of the same bond at a surface, at an interface or in a film, where its strain, screening and charge differ. Our shift was too large in 13 of the 14 where our defect was charged (mostly O–H), and too small in 15 of the 22 where it was neutral. On 6 shifts between two forms of a guest, mostly in heavily doped or implanted samples, r²SCAN's mean miss was 2.55 eV (89%), with every sign right. Most of that miss is from two shifts in SiO₂ between forms of opposite charge, which it made about 2.5 times too large.", "known_error": "In our tests in r²SCAN, a cell about twice as large moved 35 shifts at 16 charged defects by a mean 0.02 eV (1.5% of their mean size) and at most 0.08, and 12 shifts at 6 neutral ones by a mean 0.04 eV (6%) and at most 0.15, at a deep defect in silicon. A cutoff of 600 eV with harder PAW files for the light elements moved 20 shifts by a mean 0.01 eV (0.7%). Like atoms' core levels in the perfect cells differ by up to 0.04 eV, and mostly by under 0.01, so a shift of under 0.1 eV means little. Searching 61 defects again, with three times the random moves, found a lower state at 7 of their 183 stable charges (4%).", "lines": [{"line": "N 1s", "atom": "N1", "which": "the defect's own N", "neighbours_in_r²SCAN": "2 O at 1.27 to 1.29 Å, 2 Hf at 2.30 to 2.87 Å and 1 Sr at 2.71 Å", "Bader_charge_in_r²SCAN_e": 0.52, "against": "the line of N_O(-1) in the same crystal", "no_value": {"r²SCAN": "With the core hole, the far atoms feel about half of the usual charge or less, by a rough test of ours. So unless a filled defect level is only polarised, the valence band may have given the defect much of an electron, leaving a hole spread over the cell, whose energy this cell can't give."}}, {"line": "Sr 3d", "atom": "Sr2", "which": "the defect's own Sr", "neighbours_in_r²SCAN": "8 O at 2.18 to 3.05 Å and 1 N at 2.71 Å", "Bader_charge_in_r²SCAN_e": 1.59, "against": "the line of Sr_Hf(-2) in the same crystal", "shift_eV": {"r²SCAN": 3.15, "HSE06": 3.28, "PBEsol": 2.98}, "agreement_between_methods": "The three methods agree on the sign. They span 0.30 eV, or 10% of their mean size.", "parts_in_r²SCAN_eV": {"initial_state": 3.16, "screening": -0.01}, "alignment_and_images_included_in_r²SCAN_eV": 0.95, "reference_sites_in_r²SCAN": [{"neighbours": "7 O at 2.27 to 2.46 Å", "Bader_charge_e": 1.57}]}, {"line": "O 1s", "atom": "O3", "which": "the O whose bonds the defect changes most, or one of several such, which is on or near a site of its own, 1.3 Å from the nearest part of the defect", "neighbours_in_r²SCAN": "1 N at 1.27 Å, 2 Hf at 2.24 to 2.63 Å and 1 Sr at 2.40 Å", "Bader_charge_in_r²SCAN_e": -0.72, "against": "the line of O on the same kind of site in the perfect crystal", "note": "With the hole the lowest empty level lies only 0.04 eV in r²SCAN and 0.03 eV in PBEsol above the highest filled one, at this k-point, and the far atoms feel only part of the charge that they do of a hole in the perfect crystal (67% in r²SCAN and 65% in PBEsol). So some charge may have fallen towards that hole, or another final state may lie close by, and this shift is less sure.", "shift_eV": {"r²SCAN": 4.56, "HSE06": 5.03, "PBEsol": 4.29}, "shift_from_the_mean_line_of_all_its_sites_eV": {"r²SCAN": 4.31, "HSE06": 4.77, "PBEsol": 4.05}, "agreement_between_methods": "The three methods agree on the sign. They span 0.74 eV, or 16% of their mean size.", "parts_in_r²SCAN_eV": {"initial_state": 4.74, "screening": -0.18}, "alignment_and_images_included_in_r²SCAN_eV": 0.53, "reference_sites_in_r²SCAN": [{"share": 0.5, "neighbours": "4 Hf at 2.14 to 2.25 Å", "Bader_charge_e": -1.35, "shift_from_the_mean_eV": 0.24}, {"is_this_atom's": true, "share": 0.5, "neighbours": "3 Hf at 2.04 to 2.14 Å", "Bader_charge_e": -1.29, "shift_from_the_mean_eV": -0.24}]}], "structure_in_r²SCAN": {"shape": "One N lies between the sites, with 2 O at 1.27 to 1.29 Å, 2 Hf at 2.30 to 2.87 Å and 1 Sr at 2.71 Å. One Sr lies 0.85 Å from a 7-fold site of Hf, with 8 O at 2.18 to 3.05 Å and 1 N at 2.71 Å. A 3-fold site of O is empty, 3.06 Å from the N and 1.41 Å from the Sr. Those two atoms are 2.71 Å apart. The empty site of O is of kind 2 of 2, which has 3 Hf at 2.04 to 2.14 Å in the perfect crystal.", "largest_force_eV_per_Å": 0.04, "triplet_above_the_closed_shell_at_this_structure_and_k_point_eV": 1.54, "nearest_and_most_shifted_atoms": {"columns": "atom, x, y and z (Å from the defect's middle), Bader charge (e), and initial-state shift (eV; Hf 4f, N 1s, O 1s and Sr 3d) from its own site in the perfect crystal, or for one of the defect's own atoms from its reference", "rows": ["N1 -0.219 -1.768 0.565 +0.52 +9.51", "Sr2 -0.531 0.697 -0.505 +1.59 +3.16", "O3 0.228 -1.573 -0.607 -0.72 +4.74", "O4 0.043 -0.813 1.395 -0.75 +4.67", "O5 -1.852 1.677 -1.941 -1.32 +0.12", "O6 2.803 1.547 0.720 -1.36 +1.43", "Hf7 -1.559 -2.310 2.360 +2.64 +0.62", "Hf8 2.084 2.808 -0.881 +2.59 +0.79", "O9 -2.173 1.657 0.871 -1.34 +0.17", "O10 1.024 1.678 -2.338 -1.35 +0.95", "O11 -2.545 -1.197 0.781 -1.28 +0.29", "Hf12 1.745 0.433 2.038 +2.56 +0.92", "O13 0.295 1.763 2.337 -1.31 +1.09", "O14 0.273 -3.284 2.595 -1.28 +0.48", "O15 0.789 -4.091 -0.038 -1.27 +0.60", "O16 0.150 3.462 -0.904 -1.32 +0.85", "O17 2.692 1.497 3.483 -1.33 +1.05", "O18 3.024 4.155 -2.002 -1.32 +1.07"]}, "references": {"N_O(-1)": "One N lies on a 4-fold site of O, with 4 Hf at 2.10 to 2.17 Å and 4 O at 2.57 to 2.70 Å. The site of O that holds N is of kind 1 of 2, which has 4 Hf at 2.14 to 2.25 Å in the perfect crystal.", "Sr_Hf(-2)": "One Sr lies on a 7-fold site of Hf, with 7 O at 2.27 to 2.46 Å."}, "primitive_cell_Å": ["5.1136 0.0000 -0.0068", "0.0000 5.1816 0.0000", "-0.8647 0.0000 5.2237"], "supercell_matrix": [[-1, 2, -1], [1, 2, 1], [2, -1, -1]], "nearest_image_Å": 12.4}, "run_times": ["r²SCAN relaxation in VASP, with core levels and a triplet's single point, 3 runs (144 atoms): 472 to 1,334 s each on 16 vCPUs (AMD EPYC, Intel Xeon).", "r²SCAN relaxation of the perfect cell in VASP, with core levels and Bader charges (144 atoms): 341 s on 16 vCPUs (AMD EPYC).", "r²SCAN single point in VASP, and its Bader charges in critic2, 4 runs (144 atoms): 270 to 282 s each on 16 vCPUs (AMD EPYC, Intel Xeon).", "r²SCAN single points without a core hole and with each, in VASP, from a semilocal warm-up, 4 runs (144 atoms): 404 to 2,779 s each on 16 vCPUs (AMD EPYC, Intel Xeon).", "HSE06 single point without a core hole, in VASP, from a semilocal warm-up, 3 runs (144 atoms): 1,096 to 1,786 s each on 16 vCPUs (AMD EPYC, Intel Xeon).", "HSE06 single point with a core hole, in VASP, from a semilocal warm-up, 5 runs (144 atoms): 1,254 to 2,096 s each on 16 vCPUs (AMD EPYC, Intel Xeon).", "PBEsol single points without a core hole and with each, in VASP, from a semilocal warm-up, 3 runs (144 atoms): 265 to 2,597 s each on 16 vCPUs (AMD EPYC).", "PBEsol single point without a core hole, in VASP, from a semilocal warm-up (144 atoms): 222 s on 16 vCPUs (AMD EPYC)."]}